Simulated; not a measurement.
{"formula": "Y2Co3Ru", "space_group": "R-3m", "property": "Bader charges", "method": {"name": "r²SCAN, with Bader's analysis of the density", "program": "our DFT code", "known_error": "In our tests on over 100 crystals, our DFT code's and VASP's mean charges of an element differed by 0.01 e in the median, and by about 0.3 e at most, in perchlorates, where our DFT code's match a calculation with all the electrons."}, "notes": ["A Bader charge is not an oxidation state: in a salt it's usually smaller, and in an alloy it also counts how the atoms share the space.", "Our own script averages the atoms' charges, and gives any maximum of the density on a bond between two like atoms of a non-metal or metalloid to those atoms.", "Electrons between the atoms, as in an electride, count as an atom's unless the density has a maximum there.", "The remaining notes are on the crystal's structure and ground state.", "r²SCAN puts the magnetic metals Cr, Fe and Co too low in energy beside many of their compounds, so one that has been made can seem unstable, most of all where that element is among its competing phases.", "r²SCAN can give a metal moments that are too large, or that the real one lacks, and can choose the wrong order."], "caution": "The crystal's structure or ground state is in some doubt; see the notes after the results.", "values": {"mean_charges_e": {"Y": 1.5, "Co": -0.6, "Ru": -1.21}, "mean_basin_volumes_Å3": {"Y": 14.6, "Co": 15.8, "Ru": 20.8}}, "structure": {"cell": {"a": 5.202, "c": 12.482}, "sites": [["Y", "6c", 0, 0, 0.3732], ["Co", "9d", 0.5, 0, 0.5], ["Ru", "3a", 0, 0, 0]], "relaxed_in": "r²SCAN", "starting_structure": "a calculated one from the Alexandria database"}, "ground_state": {"method": "r²SCAN", "program": "our DFT code", "energy_above_hull_meV_per_atom": 22, "magnetic_order": "ferromagnetic"}, "notes_on_the_results": {"notes": ["The remaining notes are on the crystal's structure and ground state.", "The search of magnetic orders also led to another form, with space group C2/m and 16.33 Å³ per atom, which is 4 meV per atom lower.", "The ground state leaves out spin–orbit coupling, which is strong on Ru, and can change or remove the moments, and with them the order and any gap."]}, "run_times": {"this_property": ["Our DFT code, r²SCAN single point with Bader charges (6 atoms, 1,024 k-points, spin-polarised): 52 s on 4 vCPUs (AMD EPYC)."]}}